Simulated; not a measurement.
{"formula": "MoOBr3", "space_group": "P2_1/c", "property": "altermagnetism and spin splitting", "method": {"name": "r²SCAN+U+rVV10 (U = 2.7 eV on Mo)", "program": "dft", "known_error": "Its classing of a given order agreed with a second analysis for all 137 antiferromagnets in our tests, and r²SCAN overstated the largest splitting by 40% in the one metal that we set against photoemission (Yang et al., arXiv:2405.12575)."}, "notes": ["These values belong to the calculated collinear order, which may well not be the real one, and another order would have others.", "The remaining notes are on the crystal's structure and ground state.", "r²SCAN+U+rVV10 can choose the wrong magnetic order, or give one to a crystal that really has none.", "A U can give moments to a compound with one d electron that really has none, as it does the metal SrVO₃, and VO₂, whose ions really pair."], "caution": "Some of these results are doubtful; see the notes after them.", "values": {"is_altermagnet": true, "largest_spin_moment_within_a_sphere_μB": 0.44, "wave_type": "d", "mean_splitting_in_the_top_1_eV_of_filled_states_eV": 0.018, "mean_splitting_in_the_bottom_1_eV_of_empty_states_eV": 0.004, "largest_splitting_in_those_filled_states_eV": 0.148, "is_clearly_below_other_sorts_of_order": false, "best_other_order_less_best_altermagnet_meV_per_magnetic_atom": 0.3}, "structure": {"cell": {"a": 3.872, "b": 11.466, "c": 12.081, "beta": 108.4}, "sites": [["Mo", "4e", 0.2001, 0.1188, 0.1188], ["O", "4e", 0.3644, 0.6113, 0.3887], ["Br", "4e", 0.1073, 0.6092, 0.6092], ["Br", "4e", 0.1125, 0.1699, 0.61], ["Br", "4e", 0.3298, 0.1101, 0.3302]], "relaxed_in": "r²SCAN+U+rVV10 (U = 2.7 eV on Mo)", "starting_structure": "a calculated one from the Materials Project"}, "ground_state": {"method": "r²SCAN+U+rVV10", "program": "dft", "energy_above_hull_meV_per_atom": 17, "magnetic_order": "antiferromagnetic", "kind_of_order_is_decided_in_this_method": false}, "notes_on_the_results": {"notes": ["In the calculated order, spins are parallel out to 5.94 Å, and opposed in all of the Mo–Mo pairs at 6.61 Å and in all at 6.75 Å. The real crystal's pattern can be another.", "It is an altermagnet, of d-wave type. No translation or inversion takes one spin's atoms to the other's, but a twofold screw rotation does. So the two spins' bands are split, with a sign that changes across two surfaces through Γ. Of the orders that were searched, the best that isn't an altermagnet lies within 0.5 meV per Mo of it, which is too close to rank. That compares the best order of each sort on the structure and k-points of the search's rougher runs, and so leaves out what each gains by relaxing. An order that alternates from cell to cell is no altermagnet. For each of the 7 distinct ways to double the cell, the one that is most like this order was also run, with no atom moved from this order's own relaxed structure. The lowest of those, which alternates across the (010) planes, lies within 0.5 meV per Mo of it, which is too close to rank. The energy that is given for the best other order counts the lowest of the doubled cells too.", "The splittings leave out spin–orbit coupling, and are between each band and the same band of the other spin at its k-point. A mean splitting is over a mesh of 251 k-points that is skewed to keep off the planes where symmetry allows no splitting. The largest splitting found in the top 1 eV of the filled states is 0.15 eV, between −0.31 and −0.16 eV from the valence top, at a point near k = (0, 0.22, 0.22). Bands are paired in order of energy, which understates a splitting where they cross. Here k is in the reciprocal axes of the conventional cell.", "The remaining notes are on the crystal's structure and ground state.", "The magnetic order is undecided, since the lowest states are too close to rank with confidence.", "The gap depends on the order: in r²SCAN+U+rVV10 and on the same k-points, another state, with a net moment of 1.0 μB per formula unit, has a gap that is 0.39 eV narrower.", "A U works against bonds between atoms of Mo or W, and favours moments in their place. In this crystal, atoms of Mo or W have moments, and their polyhedra share edges or faces. Not all such neighbours really bond. But if these do, their moments, their couplings and the gap may be false, and a form with shorter bonds may be more stable. An oxide may also seem much more stable than it is: of 36 with such moments, the U lowered the energy above the hull in 28, and by over 100 meV per atom in 11.", "The gap in r²SCAN+U+rVV10 may be too narrow, but a U on Mo or W can also open a gap in a crystal that is really a metal."]}, "run_times": {"this_property": ["r²SCAN+U+rVV10 single point with band energies (20 atoms, 90 k-points, bands at 125 k-points, spin-polarised): 81 s on 16 vCPUs (Intel Xeon).", "r²SCAN+U+rVV10 single point, 8 runs (spin-polarised): from 26 s (20 atoms, 48 k-points) to 56 s (40 atoms, 24 k-points) on 16 vCPUs (Intel Xeon), summing to 5.4 min.", "Together these used 1.8 vCPU-hours."]}}